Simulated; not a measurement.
{"material": "Cmcm ZrSi₂(010) on Pm-3m TiIr₃(100)", "family": "joints between two conductors", "design": {"substrate": "TiIr3", "film": "ZrSi2", "fit": 1}, "method": "One abrupt interface between two stoichiometric slabs in vacuum, at 0 K, with the film strained to the substrate. Indices are on the axes of each space group's standard setting. Each crystal was relaxed beforehand in r²SCAN+rVV10 in VASP. The learned potential PET-MAD ranked its faces and endings, and with D3 chose the arrangement, and but for magnetic metals and some other magnets set the film's thinning and inner displacements and each slab's far face, which DFT holds as they are. r²SCAN+rVV10 in our DFT code (PAW, 480 eV, dipole correction) relaxed up to 6 Å on each side of the interface, and the same atoms of each slab alone, for up to three pairs of endings. The values are those of the pair with the highest work of separation less the cost of its two cuts, which is the potential's less what the bare slabs gain in DFT.", "check_against_measurements": {"summary": "The works were compared with published values for 30 pairs. The 6 pairs of solid elements, whose values rest on estimated surface energies, were 0.27 J/m² off (root mean square), but the 24 of a metal on a carbide, nitride or boride, mostly measured as liquid drops and then raised by 28% (the median by which the solid metals' calculated surface energies exceed their liquids' measured surface tensions), were 1.3 J/m² too high on average, and their differences hardly beat predicting none (1.15 against 1.26 J/m²). The work functions of 41 faces, nearly all of elements, were 0.31 eV off, and 0.11 eV too low on average. Works between other compounds, and the distance, are unchecked. About a fifth of the library was added after this comparison: most of its magnets, ordered alloys and semimetals, every crystal of over 24 atoms, and those with Pr, Nd or a noble gas.", "properties": {"work of separation": {"bar": "missed, with an error in a change of 1.18 J/m², against a bar of 0.45 and 1.44 for predicting no change", "least_change_taken_as_resolved": "1.45 J/m²"}, "contact potential": {"bar": "missed, with an error in a change of 0.41 eV, against a bar of 0.30 and 0.82 for predicting no change", "least_change_taken_as_resolved": "0.45 eV"}}}, "warnings": ["Nothing tests how far the two crystals would react in time, or whether this interface could be grown. Other faces, endings or oxygen contents can give very different values."], "substrate": {"formula": "TiIr3", "space_group": "Pm-3m", "lattice_lengths_A": [3.841, 3.841, 3.841], "face": "(100)", "cells_in_the_ending": 1, "outer_planes_before_relaxing": "Ir₂, TiIr at 1.9 Å", "on_the_relaxed_bare_face": "each element's outermost atom lies at a depth of 0.0 Å for Ir and 1.8 Å for Ti", "bare_work_function_eV": 5.17}, "film": {"formula": "ZrSi2", "space_group": "Cmcm", "lattice_lengths_A": [3.682, 14.811, 3.664], "face": "(010)", "cells_in_the_ending": 1, "outer_planes_before_relaxing": "Si₂, Zr at 2.1 Å, Si at 2.9 Å", "on_the_relaxed_bare_face": "each element's outermost atom lies at a depth of 0.0 Å for Si and 2.2 Å for Zr", "note": "The lattice lengths are the unstrained crystal's, and the bare levels the strained film's.", "bare_work_function_eV": 5.4}, "fit": "1 cell of ZrSi₂(010) on 1 of TiIr₃(100), with [100] along [010], in 14.8 Å² and 24 atoms; the film is strained by +4.8% and +4.3% in the plane and −3.0% along its normal", "values": {"work_of_separation_J_per_m2": 6.71, "shortest_distance_across_A": 2.43, "contact_potential_eV": 0.23}, "standard_errors": {"work_of_separation_J_per_m2": 0.13, "contact_potential_eV": 0.61, "shortest_distance_across_A": 0.03}, "definitions": {"work_of_separation_J_per_m2": "The energy to part the interface into two relaxed slabs, with the film still strained.", "shortest_distance_across_A": "The shortest distance between an atom of the substrate and one of the film.", "contact_potential_eV": "The film's work function less the substrate's, on the bare faces that join.", "standard_errors": "Rough allowances for tied endings, a field in a slab, charge in r²SCAN's bands or a semimetal's gap on the k-mesh. They aren't statistical, and leave out the method's own error."}, "search": ["the learned potential PET-MAD, with D3's dispersion, relaxed 48 placings of 6 pairs of endings, and has a work of separation of 6.78 J/m² for this one", "TiIr₃ ends, before relaxing and in one cell of its face, in Ir₂, TiIr at 1.9 Å", "ZrSi₂ ends, before relaxing and in one cell of its face, in Si₂, Zr at 2.1 Å, Si at 2.9 Å"], "other_endings": ["in the same DFT with TiIr₃ ending in TiIr, Ir₂ at 1.9 Å, which ranks 0.06 J/m² behind: contact potential +0.25 eV and work of separation 6.68 J/m², with a bare work function of 5.15 eV for TiIr₃ and Si–Ir nearest across (its joined cell's furthest atom, of Ti, moved 0.22 Å)", "in the same DFT with ZrSi₂ ending in Si, Zr at 0.8 Å, Si₂ at 2.9 Å, which ranks 0.13 J/m² behind: contact potential −1.00 eV and work of separation 6.46 J/m², with a bare work function of 4.17 eV for ZrSi₂ and Si–Ir nearest across (its joined cell's furthest atom, of Si, moved 0.07 Å)", "another pair of endings ties with the first, in this ranking or in the potential's alone, so its values could have come first"], "bonding": "shortest distance across 2.43 Å (Si–Ir, the film's atom first); contacts within 1.17 times their covalent radii and 0.7 Å of both atoms' shortest: Si–Ir 54.2 per nm² at 2.43–2.48 Å", "structure": {"cell_A": [[3.841, 0.0, 0.0], [0.0, 3.841, 0.0], [0.0, 0.0, 38.4]], "symbols": "Ti Ir Ir Ir Ti Ir Ir Ir Ti Ir Ir Ir Zr Si Si Zr Si Si Zr Si Si Zr Si Si", "substrate_atoms": 12, "positions_from_the_learned_potential_A": [[0.0, 3.84, 7.71], [1.92, 1.92, 7.6], [0.0, 1.92, 9.5], [1.92, 3.84, 9.5], [3.84, 0.0, 11.48], [1.92, 1.92, 11.42], [0.0, 1.92, 13.37], [1.92, 3.84, 13.37], [3.84, 3.84, 15.23], [1.92, 1.92, 15.3], [0.0, 1.92, 17.27], [1.92, 0.0, 17.28], [1.91, 0.0, 30.8], [3.84, 1.92, 30.53], [3.84, 3.84, 28.84], [1.92, 1.92, 28.02], [3.84, 1.92, 25.94], [1.92, 3.84, 25.95], [3.84, 0.0, 23.85], [1.92, 1.92, 23.1], [1.92, 3.84, 21.61], [3.84, 1.92, 20.88], [1.92, 1.92, 18.81], [3.84, 0.0, 18.78]], "relaxed_positions_A": [[0.0, 3.84, 7.71], [1.92, 1.92, 7.6], [0.0, 1.92, 9.5], [1.92, 3.84, 9.5], [3.84, 0.0, 11.48], [1.92, 1.92, 11.42], [-0.0, 1.92, 13.37], [1.92, 3.84, 13.36], [3.84, 3.84, 15.22], [1.92, 1.92, 15.28], [-0.0, 1.92, 17.24], [1.92, -0.0, 17.29], [1.91, 0.0, 30.82], [3.84, 1.92, 30.55], [3.84, 3.84, 28.87], [1.92, 1.92, 28.04], [3.84, 1.92, 25.96], [1.92, 3.84, 25.97], [3.84, 0.0, 23.87], [1.92, 1.92, 23.12], [1.92, 3.84, 21.61], [3.84, 1.92, 20.91], [1.92, 1.92, 18.8], [3.84, -0.0, 18.79]], "largest_force_eV_per_A": 0.053}, "run_times": ["structure search with the learned potential PET-MAD and D3 (24 atoms): 108 s on 16 vCPUs (AMD EPYC).", "r²SCAN+rVV10 relaxation of a slab in our DFT code, 7 runs (12 to 24 atoms): 21 to 52 s each on 16 vCPUs (AMD EPYC, Intel Xeon).", "r²SCAN+rVV10 single point of a slab in our DFT code, 7 runs (12 to 24 atoms): 8 to 24 s each on 16 vCPUs (AMD EPYC, Intel Xeon)."]}